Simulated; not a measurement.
{"formula": "PdSbSe3", "space_group": "P2_1/m", "property": "electric field gradients and quadrupole couplings", "method": {"name": "r²SCAN+rVV10", "program": "dft", "known_error": "In our tests on 74 crystals, 83 quadrupole couplings of various elements lay typically 10% from the measured ones, and within 25% four times in five, though small ones can be far off."}, "notes": ["The gradients are for atoms at rest. Vzz is the tensor's principal value of largest size. A coupling is the size of eQVzz/h, for the isotope's tabulated quadrupole moment Q (Stone, IAEA, INDC(NDS)-0833, 2021). A site's number counts its element's sites in the structure's order.", "Spin–orbit coupling is left out, which can move the gradients at and beside Sb. In our tests it moved some heavy elements' by next to nothing, and Bi's in Bi₂Se₃ by over half."], "caution": "Some of these results are doubtful; see the notes after them.", "structure": {"cell": {"a": 6.611, "b": 3.839, "c": 9.12, "beta": 90.69}, "sites": [["Pd", "2e", 0.0805, 0.25, 0.3173], ["Sb", "2e", 0.4133, 0.25, 0.6927], ["Se", "2e", 0.0754, 0.25, 0.837], ["Se", "2e", 0.3917, 0.25, 0.1526], ["Se", "2e", 0.7941, 0.25, 0.5074]], "relaxed_in": "r²SCAN+rVV10", "starting_structure": "a calculated one from the Alexandria database"}, "values": {"sites": {"Pd": {"Vzz_1e21_V_per_m2": null}, "Sb": {"Vzz_1e21_V_per_m2": -9.18, "asymmetry": 0.04, "Vzz_axis": "at 28° to its shortest bond (to Se)", "isotope": "121Sb", "quadrupole_coupling_size_MHz": 120, "highest_NQR_line_MHz": 36.1}, "Se1": {"Vzz_1e21_V_per_m2": 12.5, "asymmetry": 0.64}, "Se2": {"Vzz_1e21_V_per_m2": -12.2, "asymmetry": 0.13}, "Se3": {"Vzz_1e21_V_per_m2": 4.67, "asymmetry": 0.11}}}, "ground_state": {"method": "r²SCAN+rVV10", "program": "dft", "energy_above_hull_meV_per_atom": 71, "magnetic_order": "none"}, "notes_on_the_results": {"notes": ["In 10²¹ V/m², Vzz comes out as +1.82 (asymmetry 0.42) at Pd. That isn't given as a value, since it's what is left of large parts that cancel, on which our codes have disagreed.", "By Löwdin's projections, Sb's p orbital along the axis of Vzz holds 0.92 electrons, and the two across it 0.85 each on average. These counts move charge from anions to cations, so they compare only between sites with like neighbours, and to about 0.03 electron. In our tests an imbalance of under 0.2 electron followed the gradient poorly.", "At Se1, Se2 and Se3, a coarser mesh of k-points may change the gradient by up to a quarter, or by 0.04 × 10²¹ V/m² where it is small."]}, "run_times": {"this_property": ["r²SCAN+rVV10 single point with electric field gradients, 2 runs (10 atoms): 21 s (770 k-points) and 31 s (1,728 k-points) on 16 vCPUs (AMD EPYC).", "r²SCAN+rVV10 single point (10 atoms, 400 k-points): 16 s on 16 vCPUs (AMD EPYC).", "Together these used 18 vCPU-minutes."]}}